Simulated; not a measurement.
{"formula": "BaFe2OS2", "space_group": "Pmmn", "property": "vacancy", "of": {"defect": "Ba vacancy", "charge": 0}, "method": {"name": "r²SCAN supercell, relaxed in a fixed cell", "program": "dft", "known_error": "In 25 pure metals the vacancy's energy was 0.3 eV from the measured one on average and up to 1.1 eV off, and five vacancies other than O's in compounds with a gap were 0.2 to 1.1 eV too low; no alloy or metallic compound was checked, and of magnetic compounds only two oxides, whose O vacancies were 0.3 and 0.9 eV too high."}, "notes": ["It is in an antiferromagnetic supercell of 72 atoms that repeats every 10.3 Å.", "In the compound the chemical potential of Ba is at most its element's, and wherever it is lower, the vacancy costs less by as much.", "Only the neutral defect was calculated, though in a crystal with a gap a charged one may cost less.", "The remaining notes are on the crystal's structure and ground state.", "r²SCAN can choose the wrong magnetic order, or give one to a crystal that really has none.", "r²SCAN puts the magnetic metals Cr, Fe and Co too low in energy beside many of their compounds, so this crystal's energy above the hull may be too high."], "caution": "Some of these results are doubtful; see the notes after them.", "values": {"formation_energy_with_its_atom_put_in_its_element_eV": 4.17, "the_same_with_no_atom_moved_eV": 4.85, "element_as": "bcc Ba (space group Im-3m)", "change_of_net_moment_muB": null}, "structure": {"origin_choice": 2, "cell": {"a": 3.956, "b": 9.447, "c": 6.528}, "sites": [["Ba", "2a", 0.25, 0.25, 0.011], ["Fe", "4e", 0.25, 0.5729, 0.3872], ["O", "2b", 0.25, 0.75, 0.2607], ["S", "4e", 0.25, 0.5405, 0.7374]], "relaxed_in": "r²SCAN", "starting_structure": "a calculated one from the Materials Project"}, "ground_state": {"method": "r²SCAN", "program": "dft", "energy_above_hull_meV_per_atom": 16, "magnetic_order": "antiferromagnetic"}, "notes_on_the_results": {"notes": ["Relaxing moves the nearest atoms: 2 O by 0.30 Å outwards on average.", "It has a net moment of 1.98 μB. A state with another net moment lies within 0.01 eV of this one, so its moment is unsure. The crystal's gap in r²SCAN is 0.56 eV, and the vacancy leaves 2.0 empty states in it, about 0.3 eV above the valence band. Further empty levels lie down to about 0.1 eV under the conduction band.", "Many real oxides, nitrides and halides trap a hole on one or two anions beside a cation's vacancy, and a functional without exact exchange tends to spread it. So such a vacancy's empty levels may lie much deeper in the gap, and nothing here shows that it is a shallow acceptor.", "A learned potential (PET-OMat) gave DFT its first guess. It also pushed the atoms around this vacancy to look for other minima, and the lowest that it reached in that way led DFT to the same energy as another starting structure. From the undistorted crystal, DFT reached the same energy. Four further starting structures for DFT had a new bond between two of the vacancy's anions. Those gave no clearly lower form. The potential also relaxed nearby atoms of other elements into the empty site. Only its lowest result was a further starting structure for DFT, with one Fe moved in from 3.7 Å away. That gave no clearly lower form. Also relaxed: the same site from a starting structure with another element's atom in the empty site, 0.51 eV higher (its largest move is Fe's 2.31 Å and its shortest new contact is Fe–O at 1.93 Å).", "The remaining notes are on the crystal's structure and ground state.", "In its magnetic order, a distortion strains the crystal by up to 0.8% and shifts atoms by up to 0.04 Å, which is averaged out in the structure that is given.", "Without a U, the gap in r²SCAN of a compound with moments on an open d shell can be several times too narrow."]}, "run_times": {"this_property": ["The learned potential PET-OMat, relaxations of a supercell with a vacancy (71 atoms, 1 defect position): 2.3 min on 16 vCPUs (AMD EPYC).", "r²SCAN relaxation in a fixed cell, 8 runs (8 k-points, spin-polarised): from 2.1 min (71 atoms, 9 steps) to 8.1 min (71 atoms, 11 steps) on 16 vCPUs, summing to 46 min.", "r²SCAN single point, 11 runs (spin-polarised): from 16 s (24 atoms, 24 k-points) to 7.9 min (71 atoms, 36 k-points) on 16 vCPUs, summing to 28 min.", "r²SCAN relaxation in a fixed cell (71 atoms, 8 k-points, spin-polarised, 10 steps): 7.7 min on 16 vCPUs (Intel Xeon).", "r²SCAN single point, 2 runs (71 atoms, 8 k-points, spin-polarised): 9.2 to 15 min each on 4 vCPUs (Intel Xeon).", "Together these used 24 vCPU-hours.", "Its runs, timed or not, include those on the perfect crystal, but not any shared ones behind its element's energy.", "Besides those, the learned potential PET-OMat, relaxations with an atom of another element moved into the empty site: 11 min on 16 vCPUs (AMD EPYC), for 64 vacancies at once."]}}